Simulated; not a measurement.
{"formula": "Rb", "space_group": "I4/mmm", "property": "optical response and colour of a metal", "method": {"name": "r²SCAN", "program": "dft", "known_error": "In our tests on 21 metals, its reflectance near 633 nm missed the measured one by 4 percentage points in the median, but by 19 to 28 in copper, TiN and AuAl₂, and in an earlier test by 38 in VN."}, "notes": ["The spectrum is that of independent particles, without local fields or spin–orbit coupling. The free electrons' damping isn't calculated, but taken as 0.1 eV. The transitions between bands are smeared by 0.1 eV, and their lifetimes, which would smooth peaks and dips, are left out.", "A reflectance is a flat surface's at normal incidence, and the colour is that of its mirror reflection in daylight. They and ε are means over polarisations. The film is free-standing and has that mean ε, and the sunlight is AM1.5G. The sphere is far smaller than the wavelength, and a value for a range is a mean over photon energy.", "The lowest plasmon is taken as the first energy at which ε₁ rises through zero with an ε₂ under 2, or under 5 if that zero is sharp. The strongest peak of energy loss can lie far higher."], "values": {"unscreened_plasma_energy_of_free_electrons_eV": 3.82, "polarisation_of_plasmon_and_onset": "none, as they are those of the mean ε", "lowest_plasmon_eV": 3.34, "interband_onset_eV": 18.0, "width_of_clear_window_above_plasmon_eV": 14.67, "reflectance_percent": {"450 nm": 75, "550 nm": 83, "633 nm": 85, "650 nm": 85}, "permittivity_at_633_nm": {"ε1": -2.5, "ε2": 0.45}, "interband_ε2": {"0.5 eV": 0.0, "0.75 eV": 0.02, "1 eV": 0.12, "1.25 eV": 0.26, "1.5 eV": 0.31, "2 eV": 0.25, "3 eV": 0.1, "5 eV": 0.14}, "plasmonic_quality_−ε1/ε2_at_633_nm": 5.5, "colour_CIELAB": {"L*": 93, "a*": -1, "b*": 6, "C*": 6}, "sunlight_absorbed_by_an_opaque_piece_percent": 16, "daylight_through_a_10_nm_film_percent": 94, "width_of_hyperbolic_range_eV": 0.0, "absorption_of_a_small_sphere_in_water_um2_per_um3": {"400 to 700 nm": 36, "700 to 1350 nm": 66}, "mean_interband_ε2_from_800_to_2500_nm": 0.15}, "measured": ["Measured on Rb (Im-3m): plasma energy 3.65 eV (from optical plasma edge, core polarisation neglected)."], "structure": {"cell": {"a": 5.777, "c": 5.679}, "sites": [["Rb", "2a", 0, 0, 0]], "relaxed_in": "r²SCAN", "starting_structure": "a calculated one from the Materials Project"}, "ground_state": {"method": "r²SCAN", "program": "dft", "energy_above_hull_meV_per_atom": 0, "magnetic_order": "none"}, "notes_on_the_results": {"notes": ["With the transitions between bands, the lowest plasmon lies at 3.34 eV, where the mean ε₁ rises through zero and ε₂, with the free electrons' part, is 0.13. By axis, the lowest plasmons are: 3.33 eV across c and 3.34 eV along c.", "Up to 8 eV, the mean ε₂ of the transitions between bands has local peaks of 0.31 at 1.6 eV and 0.27 at 6.8 eV. It first reaches 1 at 18.00 eV. It stays under 1 from the plasmon up to 18.00 eV, which is a clear window of 14.67 eV.", "Between 0.5 and 5 eV, a small sphere of it in water absorbs with its most prominent peak at 1.73 eV, where its cross-section for each volume is 312 μm² per μm³ and ε is −3.5 + 0.58i. The sphere's plasmon needs ε₁ near −3.5 and a small ε₂."]}, "run_times": {"this_property": ["r²SCAN single point with independent-particle optics (1 atom, 9×9×9 k-mesh, 30 bands, k·p interpolation between the k-points): 18 s on 4 vCPUs (AMD EPYC)."]}}